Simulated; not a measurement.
{"formula": "C30H28Cu2N6O12", "space_group": "P-1", "property": "effective masses", "method": {"name": "r²SCAN+rVV10 without spin–orbit coupling or phonons, as the bare bands' conductivity masses, averaged over each edge's carriers at 300 K", "program": "The DFT code and BoltzTraP2 26.3.1"}, "notes": ["A carrier's mass is the harmonic mean over directions.", "The distance to the next band is the least at one k-point, among the states within 0.1 eV of the edge.", "The moments are held in their order, which a real crystal may have lost at 300 K. Another order, even of nearly the same energy, can halve or double a heavy mass.", "Values are capped at 50 mₑ. A heavier mass is only rough, and the interpolation's noise can make it far too light.", "Coordinates of k are in the reciprocal axes of the conventional cell.", "The remaining notes are on the crystal's structure and ground state.", "r²SCAN binds monovalent Cu in oxides too weakly against divalent Cu and the metal, by about 0.1 eV for each Cu atom in our test against measurement. So it makes Cu₂O unstable against CuO and Cu, though the real one is stable.", "Without a U, the gap in r²SCAN+rVV10 of a compound with moments on an open d shell can be several times too narrow.", "r²SCAN+rVV10 can choose the wrong magnetic order, or give one to a crystal that really has none."], "caution": "Some of these results are doubtful; see the notes after them.", "values": {"electron_mass_mₑ": "over 50", "electron_masses_by_direction_mₑ": {"at 24° from [1−10]": 45, "at 4° from [110]": "over 50", "at 3° from the normal to the ab plane": "over 50"}, "electron_mass_within_layers_mₑ": "over 50", "electron_density_of_states_mass_mₑ": 13, "effective_density_of_conduction_states_at_300_K_per_cm3": 1.1e+21, "conduction_bottom_at": "zone-boundary point k = (0.5, 0, −0.5)", "distance_to_the_next_conduction_band_of_its_spin_eV": 0.92, "hole_mass_mₑ": 13, "hole_masses_by_direction_mₑ": {"at 5° from a": 6.0, "at 17° from b": 20, "at 14° from the normal to the ab plane": "over 50"}, "hole_mass_within_layers_mₑ": 11, "hole_density_of_states_mass_mₑ": 7.1, "effective_density_of_valence_states_at_300_K_per_cm3": 4.7e+20, "valence_top_at": "zone-boundary point k = (0, 0.5, −0.5)", "distance_to_the_next_valence_band_of_its_spin_eV": 0.16}, "structure": {"cell": {"a": 6.765, "b": 10.005, "c": 10.983, "alpha": 104.44, "beta": 100.07, "gamma": 98.7}, "sites": [["N", "2i", 0.1326, 0.2196, 0.4625], ["N", "2i", 0.1759, 0.336, 0.8444], ["N", "2i", 0.2602, 0.9018, 0.0218], ["H", "2i", -0.0009, 0.138, 0.8142], ["H", "2i", 0.0274, 0.127, 0.4361], ["H", "2i", 0.1149, 0.5942, 0.3642], ["H", "2i", 0.0634, 0.2932, 0.4306], ["H", "2i", 0.1481, 0.406, 0.2019], ["H", "2i", 0.199, 0.8444, 0.7136], ["H", "2i", 0.2594, 0.7196, 0.3369], ["H", "2i", 0.2635, 0.9793, 0.3953], ["H", "2i", 0.3025, 0.8675, 0.1002], ["H", "2i", 0.3385, 0.5937, 0.1236], ["H", "2i", 0.3429, 0.538, 0.8896], ["H", "2i", 0.3235, 0.0397, 0.9169], ["H", "2i", 0.3908, 0.4186, 0.4152], ["H", "2i", 0.4141, 0.1126, 0.0858], ["Cu", "2i", 0.1825, 0.2823, 0.6582], ["C", "2i", 0.0521, 0.2622, 0.0122], ["C", "2i", 0.068, 0.2387, 0.8849], ["C", "2i", 0.0698, 0.8493, 0.9473], ["C", "2i", 0.1557, 0.3892, 0.1017], ["C", "2i", 0.2447, 0.5737, 0.6556], ["C", "2i", 0.2593, 0.4918, 0.0582], ["C", "2i", 0.2637, 0.4617, 0.9284], ["C", "2i", 0.3081, 0.2011, 0.4111], ["C", "2i", 0.3354, 0.8311, 0.677], ["C", "2i", 0.36, 0.0693, 0.3821], ["C", "2i", 0.3887, 0.6998, 0.6492], ["C", "2i", 0.4019, 0.0864, 0.6859], ["C", "2i", 0.3961, 0.0184, 0.005], ["C", "2i", 0.4318, 0.3161, 0.3934], ["C", "2i", 0.461, 0.9461, 0.6614], ["O", "2i", -0.0011, 0.8865, 0.8531], ["O", "2i", 0.0596, 0.5778, 0.6521], ["O", "2i", 0.152, 0.6965, 0.3813], ["O", "2i", 0.2099, 0.0855, 0.6549], ["O", "2i", 0.3252, 0.4679, 0.6627], ["O", "2i", 0.4616, 0.8037, 0.2674]], "relaxed_in": "r²SCAN+rVV10", "starting_structure": "a measured one from the Crystallography Open Database"}, "ground_state": {"method": "r²SCAN+rVV10", "program": "dft", "energy_above_hull_meV_per_atom": 185, "magnetic_order": "antiferromagnetic"}, "notes_on_the_results": {"notes": ["Electrons, whose edge lies at the zone-boundary point k = (0.5, 0, −0.5): 45.2 mₑ at 24° from [1−10], 59 at 4° from [110] and 390 at 3° from the normal to the ab plane, with a harmonic mean of 72. Within the layers the mass runs from 51 mₑ at 17° from [1−10] to 68 at 21° from [11−1], with a harmonic mean of 58. Their density-of-states mass, with all bands and valleys, is 12.8 mₑ. At the edge's own wavevector, the next band of its spin lies 0.95 eV higher. Among the states within 0.1 eV of the edge, that vertical distance falls to about 0.92 eV.", "Holes, whose edge lies at the zone-boundary point k = (0, 0.5, −0.5): 6.01 mₑ at 5° from a, 20.4 at 17° from b and 51 at 14° from the normal to the ab plane, with a harmonic mean of 12.8. Within the layers the mass runs from 7.57 mₑ at 23° from [1−1−1] to 20.6 at 13° from b, with a harmonic mean of 11.1. Their density-of-states mass, with all bands and valleys, is 7.07 mₑ. At the edge's own wavevector, the next band of its spin lies 0.27 eV lower. Among the states within 0.1 eV of the edge, that vertical distance falls to about 0.16 eV.", "The gap of these bands, 1.59 eV, is well under HSE06's, 3.39, but HSE06 can overstate the gaps of such compounds, so either may be the nearer."], "on_the_method": {"known_error": "We have no test on magnets or on bands as narrow as its electrons' and holes', whose masses depend strongly on the functional, and whose real carriers often hop as small polarons."}}, "run_times": {"this_property": ["r²SCAN+rVV10 single point with band energies, 4 runs (78 atoms, 60 k-points, spin-polarised): from 1.7 min (bands at 50 k-points) to 7.8 min (bands at 320 k-points) on 16 vCPUs (AMD EPYC), summing to 19 min.", "BoltzTraP2, band interpolation and Boltzmann transport (78 atoms, 6 bands, 104 irreducible k-points): 3 s on 4 vCPUs (AMD EPYC).", "Together these used 5.1 vCPU-hours."]}}